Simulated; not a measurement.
{"property": "binding energies and charge levels of a defect pair", "host": "β-Ga₂O₃", "formula": "Ga2O3", "space_group": "C2/m", "defect": "Be on a site of Ga next to an interstitial H", "symbol": "Be_Ga–H_i", "method": "The defects' values and the gaps are calculated by DFT, and not measured. The main ones are the hybrid HSE06's, with PBE0's and r²SCAN's beside them where those were obtained. The program is the DFT code, a plane-wave PAW code, at 420 eV, with one mean-value k-point in each supercell. In every functional the cell is held at r²SCAN's lattice, and the host's sites and the distances between them are r²SCAN's. At each charge r²SCAN relaxed many starts in the small cell (sites, bonds made or broken, spins and random moves), and the best of those in the main cell. HSE06 then relaxed the best few at the charges that might be stable, with further starts where a carrier might settle on one atom. PBE0, whose gap is wider, relaxed HSE06's lowest states again. Charged cells have Kumagai and Oba's correction (Phys. Rev. B 89, 195205), by our own code, with the static permittivity. Band edges are the perfect crystal's in the same functional, a hybrid's from a coarse mesh plus r²SCAN's change to a fine one, and they aren't shifted to the measured gap. As a check of the size, r²SCAN's lowest structures were relaxed again in the large cell. There is no spin–orbit coupling, dispersion term or vibrational energy. Each run's spin is collinear and fixed. Open shells with no net spin were tried only on dangling bonds in a covalent crystal, or where some moments had turned over by themselves. Holes on separate anions were mostly tried only with parallel spins, so their net spin is undecided.", "known_error": "Against 60 measured levels of pairs, most of them in Si and none a deep one in an oxide, this method's HSE06 missed by 0.09 eV on average and by at most 0.42, so close levels or spins may be in the wrong order, and 14 of the 60 came out metastable or at or beyond a band's edge. Against 18 measured binding energies HSE06 missed by 0.21 eV on average and by at most 0.74, nearly always binding too strongly. Other functionals' values weren't checked against measurements. Levels in wide-gap oxides and nitrides are probably less sure, since they move with the share of exact exchange. The large cell moved about 95% of r²SCAN's levels and bindings by 0.09 eV or less, though it tends to move a layered host's further. Searching 61 defects again, with three times the random moves, found a lower state in HSE06 for 5 of them, by 0.2 to 0.5 eV, and at 7 of 183 stable charges.", "definitions": "The two parts are nearest neighbours of their kinds of site, and an interstitial lies beside its partner or on an atom beside it. A binding energy is the separate parts' energy less the pair's, so it's positive where they attract. At a fixed charge the parts share it in the cheapest way that their counted states allow, which may leave a hole (h⁺) or an electron (e⁻) to the crystal. At a given Fermi level each has its own stable charge, and electrons come and go at that level. A neutral defect is the lowest of its neutral state and its charged ones with their carriers given to the crystal, at the band's edge or self-trapped. Each charge has the lowest sites, shape and spin that were found for it, so a level may join states on unlike sites. Levels are thermodynamic. Stable charges, structures and unlabelled values are HSE06's. A level at or just beyond an edge is of a localised state, and may lie inside the real gap, above all where HSE06's is too narrow. Another functional's values are for the same charges, from its own valence band, and may lie outside its own gap. They're left out where no such state was obtained in it, or its lowest isn't counted. A state isn't counted if a carrier has over 30% of its weight spread on the far half of the atoms, so shallow, hydrogen-like levels are missing, and such a donor or acceptor shows as charged across the gap. Nor is one in which the host breaks down at an extreme charge, by joining its anions with more holes than the parts bring or by further atoms leaving their sites, though most that have a milder charge's shape do count, as do most pairs with v_O at +2. Such states weren't searched in full. A state's energy is its cell's less the perfect cell's, with its electrons exchanged at the valence band's top and no reservoir for its atoms. Its nearest atoms are in Å from its middle. An atom's moment is the spin in its share of the cell, which can be a neighbour's dangling bond's. A small v is a vacancy.", "notes_with_values_in_HSE06_unless_they_name_another_method": ["Some of these results are doubtful; see the notes after them."], "band_gap_eV": {"HSE06": 4.18, "PBE0": 4.9, "r2SCAN": 3.03}, "binding_energies": {"at_fixed_charge": [{"reaction": "Be_Ga(0) + H_i(+1) → Be_Ga–H_i(+1)", "binding_eV": {"HSE06": 0.33, "PBE0": 0.33, "r2SCAN": 0.46, "r2SCAN_in_the_large_cell": 0.48}}, {"reaction": "Be_Ga(-1) + H_i(+1) → Be_Ga–H_i(0)", "binding_eV": {"HSE06": 0.97, "PBE0": 0.97, "r2SCAN": 0.96, "r2SCAN_in_the_large_cell": 0.96}}], "by_fermi_level_in_HSE06": [{"fermi_level": "the host's own trapped hole's", "reaction": "Be_Ga(+1) + H_i(+1) + e⁻ → Be_Ga–H_i(+1)", "doubt": "Undecided, since in HSE06 it would move by -0.8 eV with the rearranged states that aren't counted.", "binding_eV": {"HSE06": 0.01}}, {"fermi_level": "mid-gap", "reaction": "Be_Ga(-1) + H_i(+1) → Be_Ga–H_i(0)", "binding_eV": {"HSE06": 0.97}}, {"fermi_level": "the conduction band's bottom", "reaction": "Be_Ga(-1) + H_i(+1) → Be_Ga–H_i(0)", "binding_eV": {"HSE06": 0.97}}], "between_neutral_defects_in_HSE06": {"binding_eV": {"HSE06": 3.95}, "with_their_carriers_in_the_crystal": ["H_i(+1)"]}}, "stable_charges_in_HSE06": [1, 0], "charge_transition_levels": [{"transition": "(+1/0)", "above_valence_band_eV": {"HSE06": 0.56, "PBE0": 0.94, "r2SCAN": -0.1, "r2SCAN_in_the_large_cell": -0.09}, "below_conduction_band_in_HSE06_eV": 3.63}], "parts_alone": {"Be_Ga": {"stable_charges_in_HSE06": [1, 0, -1], "charge_transition_levels": [{"transition": "(+1/0)", "above_valence_band_eV": {"HSE06": 0.55, "PBE0": 0.94, "r2SCAN": -0.1, "r2SCAN_in_the_large_cell": -0.08}, "below_conduction_band_in_HSE06_eV": 3.63}, {"transition": "(0/-1)", "above_valence_band_eV": {"HSE06": 1.2, "PBE0": 1.59, "r2SCAN": 0.4, "r2SCAN_in_the_large_cell": 0.39}, "below_conduction_band_in_HSE06_eV": 2.99}]}, "H_i": {"stable_charges_in_HSE06": [1], "charge_transition_levels": [], "levels_at_or_just_beyond_an_edge_in_HSE06": [{"transition": "(+1/-1)", "above_valence_band_eV": {"HSE06": 4.4, "PBE0": 4.79, "r2SCAN": 3.47, "r2SCAN_in_the_large_cell": 3.46}, "below_conduction_band_in_HSE06_eV": -0.21, "below_conduction_band_in_PBE0_eV": 0.12}]}}, "states": [{"method": "HSE06", "charge": 1, "stable_for_fermi_levels_eV": [0.0, 0.56], "net_spin_μB": 1, "structure": "One H lies between the sites, with 1 O at 0.97 Å. One Be lies on a 4-fold site of Ga, with 4 O at 1.58 to 1.79 Å. Those two atoms are 2.12 Å apart. Its largest moments, in μB, are 0.73 on O and 0.22 on O.", "energy_eV": {"HSE06": 3672.421}, "of_which_Kumagai_Oba_correction_eV": 0.065, "nearest_atoms": ["H 0.70 0.12 0.78", "Be -0.70 -0.12 -0.78", "O -0.24 0.02 0.94", "O -1.62 -1.41 -0.89", "O 0.59 -0.05 -1.80", "O -1.58 1.35 -1.00", "O 2.19 1.46 0.02", "O 2.20 -1.54 0.01", "Ga -0.59 1.54 2.41", "Ga 2.73 1.50 1.78", "O 1.31 1.47 3.00", "Ga -0.58 -1.59 2.38", "Ga 2.52 -0.04 -1.18", "O -1.16 1.49 -3.36"], "next_state_found": {"method": "HSE06", "higher_by_eV": {"HSE06": 0.15}, "net_spin_μB": 1, "structure": "One H lies between the sites, with 1 O at 1.01 Å. One Be lies on a 4-fold site of Ga, with 4 O at 1.60 to 1.75 Å. Those two atoms are 2.16 Å apart. Its largest moments, in μB, are 0.81 on O."}}, {"method": "HSE06", "charge": 0, "stable_for_fermi_levels_eV": [0.56, 4.18], "net_spin_μB": 0, "structure": "One H lies between the sites, with 1 O at 0.96 Å. One Be lies 0.30 Å from a 4-fold site of Ga, with 4 O at 1.60 to 1.96 Å. Those two atoms are 2.23 Å apart.", "energy_eV": {"HSE06": 3672.979}, "of_which_Kumagai_Oba_correction_eV": 0, "nearest_atoms": ["H 0.75 0.00 0.82", "Be -0.75 0.00 -0.82", "O -0.18 0.00 1.05", "O -1.57 1.37 -0.87", "O -1.58 -1.37 -0.88", "O 0.62 0.00 -1.80", "O 2.24 -1.49 0.03", "O 2.25 1.50 0.03", "Ga -0.52 -1.55 2.39", "Ga -0.52 1.56 2.39", "Ga 2.55 0.01 -1.18", "Ga 2.78 -1.53 1.78"], "next_state_found": {"method": "HSE06", "higher_by_eV": {"HSE06": 0.23}, "net_spin_μB": 0, "structure": "One H lies between the sites, with 1 O at 1.01 Å. One Be lies on a 4-fold site of Ga, with 4 O at 1.62 to 1.81 Å. Those two atoms are 2.19 Å apart."}}], "search": {"charges_tried": [-2, -1, 0, 1, 2], "r2SCAN_relaxations_in_the_small_cell": 319, "r2SCAN_relaxations_in_the_main_cell": 25, "HSE06_relaxations": 14}, "host_crystal": {"lattice": "relaxed in r²SCAN", "primitive_cell_Å": ["0.0000 3.0389 0.0000", "-1.3883 0.0000 5.6397", "6.1273 -1.5195 0.0024"], "atoms_Å": ["Ga 0.7000 0.0000 1.6630", "Ga 4.0390 1.5195 3.9792", "Ga 3.9246 0.0000 1.0480", "Ga 0.8144 1.5195 4.5941", "O 1.1667 0.0000 3.4363", "O 3.5723 1.5195 2.2059", "O 2.0360 0.0000 0.3591", "O 2.7030 1.5195 5.2830", "O 5.0319 0.0000 4.2674", "O -0.2929 1.5195 1.3748"], "static_permittivity_in_r2SCAN_xx_yy_zz": [10.2, 10.4, 12.2], "supercells": {"small": {"atoms": 80, "nearest_image_Å": 9.5}, "main": {"atoms": 170, "nearest_image_Å": 12.6, "matrix": [[-2, -2, -1], [-4, 1, 0], [1, -1, -2]], "k_point": [0.23, -0.188, -0.083]}, "large": {"atoms": 340, "nearest_image_Å": 16.3}}}, "notes_on_the_results": {"notes_with_values_in_HSE06_unless_they_name_another_method": ["Be_Ga(+2) has a state in which atoms of the host have joined or left their sites to take the further holes, which isn't counted. It would lie under the less positive charges for a Fermi level below 0.79 eV.", "In HSE06 the host traps a hole by itself, 0.24 eV from the band's edge, so a further one that a defect holds no more than 0.05 eV deeper isn't counted."]}, "run_times": ["search of many r²SCAN relaxations, four at a time, in the small cell, 8 runs (80 to 81 atoms): 821 to 1,265 s each on 16 vCPUs (AMD EPYC).", "r²SCAN relaxation, in the main cell, 26 runs: 52 to 458 s each on 8 vCPUs (AMD EPYC, Intel Xeon).", "HSE06 band edges, in the primitive cell (10 atoms): 16 s on 32 vCPUs (AMD EPYC).", "r²SCAN band edges, in the primitive cell, 2 runs (10 atoms): 4 to 44 s each on 32 vCPUs (AMD EPYC).", "HSE06 relaxation, in the main cell, 15 runs: 7 to 22 s each on one H100.", "r²SCAN relaxation, in the large cell: 58 s on 32 vCPUs (AMD EPYC).", "r²SCAN relaxation, in the large cell, 3 runs: 6 to 29 s each on one H100.", "PBE0 relaxation, in the main cell, 4 runs: 6 to 12 s each on one H100.", "PBE0 band edges, in the primitive cell (10 atoms): 13 s on 32 vCPUs (AMD EPYC)."]}